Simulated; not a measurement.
{"formula": "RbCuMgCl6", "space_group": "C2", "property": "refractive index and optical absorption", "method": {"name": "r²SCAN+rVV10 by independent particles, moved to HSE06's gap, without excitons, local fields, phonons or spin–orbit coupling", "program": "dft"}, "notes": ["Coordinates of k are in the reciprocal axes of the conventional cell."], "caution": "Some of these results are doubtful; see the notes after them.", "structure": {"cell": {"a": 6.757, "b": 9.97, "c": 7.338, "beta": 97.36}, "sites": [["Rb", "2a", 0, 0, 0], ["Cu", "2b", 0, 0.7106, 0.5], ["Mg", "2b", 0, 0.3489, 0.5], ["Cl", "4c", 0.1295, 0.5531, 0.6851], ["Cl", "4c", 0.1881, 0.2293, 0.7429], ["Cl", "4c", 0.1832, 0.8619, 0.66]], "relaxed_in": "r²SCAN+rVV10", "starting_structure": "a calculated one from the Alexandria database"}, "values": {"refractive_index_at_long_wavelengths": 2.11, "electronic_permittivity": 4.56, "refractive_index_at_589_nm": 1.34, "refractive_index_at_589_nm_by_polarisation": {"along b": 1.21, "at 45° from c": 1.31, "at 38° from a": 1.5}, "birefringence_at_long_wavelengths": 0.827, "birefringence_at_589_nm": 0.281, "abbe_number": null, "onset_of_direct_absorption_at_1_per_μm_eV": 1.53, "onset_above_band_gap_eV": 0.16, "onset_of_direct_absorption_at_10_per_μm_eV": 1.61, "direct_absorption_at_589_nm_per_μm": 48, "efficiency_of_an_ideal_solar_cell_0.5_μm_thick_by_direct_absorption_percent": 27.2}, "ground_state": {"method": "r²SCAN+rVV10", "program": "dft", "energy_above_hull_meV_per_atom": 87, "magnetic_order": "none"}, "notes_on_the_results": {"notes": ["The shift to HSE06's gap, of 0.87 eV, is probably set by d or f levels. It would then be false for the other transitions, and this spectrum far from the real one.", "Every transition is moved up by 0.87 eV, which makes the least direct gap 1.53 eV, as in HSE06. The band gap in HSE06 is 1.38 eV, and without phonons nothing is absorbed between the two.", "The transition across r²SCAN+rVV10's least direct gap, at a point near k = (0.01, 0.53, 0.5), is weak: its Kane energy 2|p|²/m is 0.03 eV, as a mean over polarisations. The first transition at that point whose mean Kane energy is 1 eV or more lies 3.04 eV higher. But absorption is strong just above that gap, so the transition across the least direct gap doesn't describe the edge.", "The polarisations' onsets lie close together: their spread, from where one reaches 1 per μm to where all do, is 0.03 eV.", "Up to 9 eV, the mean ε₂, smoothed by 0.1 eV, has 5 peaks, of which the lowest in energy and the most prominent are 11 at 2.0 eV, 2.5 at 3.0 eV, 0.37 at 3.8 eV and 3.0 at 4.7 eV.", "Light of 589 nm lies above the direct gap, so the index there is the real part of a complex one, which we haven't tested and which can change fast with the wavelength. The mean index doesn't rise from 656 nm to 486, where it is 3.32 and 1.46, so it has no Abbe number.", "The mean indices, the absorption, its onsets and the efficiency are from n and k averaged over the three principal polarisations, whose permittivities are the eigenvalues of the complex tensor. The electronic permittivity is the mean of those eigenvalues in the static limit, and so needn't be the mean index squared. At 589 nm the three polarisations have indices of 1.21, 1.31 and 1.50, and coefficients 4πk/λ of 86, 56 and 2.0 per μm. Where the polarisations differ much, a real film or powder can be far from their mean, depending on its grains' size and orientation. For the first polarisation, ε₁ is negative, and a flat face would reflect 77% of the light, so the coefficient says how fast light dies away inside the crystal, and not how much of a beam is absorbed. Strong transitions at lower photon energies push at least one polarisation's ε₁ near or below zero there. Local fields and those transitions' lifetimes would move and weaken that resonance, so the values at this wavelength are only rough.", "Sunlight (AM1.5G) offers 33.8 mA/cm² above the band gap of 1.38 eV, of which a film 500 nm thick on a mirror, with no reflection at its front, absorbs 27.4 by direct transitions. With only the radiative loss of a perfect absorber with that gap, a film's efficiency would be 27.2%. That is as uncertain as the absorption near the edge.", "At photon energies where a polarisation has a negative ε₁ and an ε₂ under 0.05, it reflects light and hardly absorbs it, so its k counts as zero in the absorption, the onsets and the efficiency.", "The shift exceeds the gap that it corrects, so the strength of the absorption near the edge is uncertain.", "If this gap lies between the filled and the empty d levels of Cu, HSE06 may overstate it, since in pyrite it sets such levels over 1 eV farther apart than GW does (Zhang and Jiang, 2021, Front. Chem. 9, 747972). The onsets would then be too high, and the index too low.", "The onsets share the error of HSE06's gap. In our one test on a compound with trivalent Cu, Ag or Au, the mixed-valent AgO, HSE06's gap was a few tenths of an eV narrower than the measured one. But that measurement is probably of its wider, direct gap, so the test may show no error. HSE06 often overstates other metals' gaps between d levels.", "The remaining notes are on the crystal's structure and ground state.", "At its size, the gap in r²SCAN+rVV10 is typically 20 to 40% too narrow, by our tests, and can be under half the real one."], "on_the_method": {"known_error": "In our test on pyrite, in which so large a shift was set by d levels, this method put the edge of absorption over 1 eV too high."}}, "run_times": {"this_property": ["HSE06 single point with band energies (9 atoms, 63 k-points, bands at 9 k-points): 14 s on 16 vCPUs (AMD EPYC).", "r²SCAN+rVV10 single point with independent-particle optics (9 atoms, 144 k-points, 72-point k-mesh for the optics, 85 bands, k·p interpolation between the k-points): 1.7 min on 4 vCPUs (Intel Xeon).", "r²SCAN+rVV10 single point with independent-particle optics (9 atoms, 144 k-points, 1 k-point for the optics, 15 empty bands): 80 s on 4 vCPUs (Intel Xeon).", "Together these used 16 vCPU-minutes."]}}